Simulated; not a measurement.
{"material": "MoIr on 4H-SiC(000-1)", "family": "contacts to silicon carbide", "design": {"semiconductor": "4H-SiC", "face": "(000-1)", "contact": "MoIr"}, "name": "MoIr on 4H-SiC(000-1)", "semiconductor": "4H-SiC", "semiconductor_face": "(000-1)", "contact": "MoIr", "contact_structure": "relaxed from COD 1523679", "contact_space_group": "Pmma", "spin": "none, so any magnetic order is left out", "terminating_element": null, "segregated_element": null, "method": "Periodic cells of alternating semiconductor and contact, each with two interfaces and its own orientation of the contact, which takes the strain. The learned potential PET-MAD chose each cell's endings and arrangement. Our DFT code then relaxed all but the semiconductor's middle in r²SCAN (PAW, 480 eV). A barrier joins r²SCAN's Fermi level to the bulk's HSE06 band edges through the electrostatic potential in that middle, with spin–orbit coupling in the valence edge. It is the named face's, and the interface energy is the mean of that face's and the opposite one's. The interface energy is against the bulk semiconductor and the strained contact, whose strain energy is the learned potential's, at the chemical potentials given, which are in the middle of any range that is left free, and against the pure element for any added atoms. That with no reservoir has each cell at the potentials that favour it least, of those that the two crystals allow. A relaxation has settled once its forces are under 0.12 eV/Å and the next step promises under 0.03 eV, or once they are under 0.35 eV/Å and two steps have gained under 0.03 eV.", "check_against_measurements": {"summary": "This method failed its comparison with measurements on such contacts. Against 8 published barriers of cleanly laid or reacted contacts on bare 6H-SiC, it was 0.39 eV off (root mean square), and 0.18 eV too high on average. Seven more, on oxygen-covered 3C-SiC, were 0.71 eV too low. Over all 15, the difference between two contacts was 0.51 eV off, which is worse than the 0.41 eV of predicting none, and had the right sign in only 12 of 23 pairs that differ by 0.2 eV or more. Most compounds, and interface energies, are unchecked. The calculated gaps are 0.11 to 0.14 eV under the measured ones in Hara's thesis (Kyoto University). So these values are this method's, and aren't known to be a real contact's.", "properties": {}}, "notes": ["on this polar face the barrier is rough, as the potential's slope in the semiconductor's middle is followed in a straight line to the face", "every interface is clean and at 0 K; the search lets the outer 3 to 4 Å of each crystal mix, which for a reactive metal can take up most or all of the contact, as that may be only 11 Å thick", "the search is short and can miss the lowest arrangement, and the barriers have no image lowering or band bending", "the k-mesh is shifted to leave out the zone's centre, so states at a band's very edge aren't sampled; a negative barrier means that the Fermi level lies in the band, and its size is rough", "VASP supplied the band edges' small steps from the k-mesh to the true extrema, and the spin–orbit shift", "the search could add or remove outer atoms, so the element that meets the contact needn't be the one that usually ends this face"], "caution": "Some of these results are doubtful; see the notes after them.", "electron_barrier_eV": 1.06, "hole_barrier_eV": 2.07, "hse06_band_gap_eV": 3.14, "interface_energy_J_per_m2": 1.13, "interface_energy_with_no_reservoir_J_per_m2": 1.8, "values_are": "means over the cells", "cells_without_a_result": 0, "barrier_standard_error_eV": 0.16, "barrier_standard_error_is": "from the 0.27 eV by which such a contact's cells usually scatter", "chemical_potentials_against_the_elements_eV": {"Si": -0.36, "C": -0.36, "Mo": -0.34, "Ir": -0.34}, "cells": [{"contact_face": "(001)", "contact_strains_percent": [4.1, -3.5], "area_angstrom2": 24.6, "formula": "C24Ir14Mo13Si28", "electron_barrier_eV": 0.97, "hole_barrier_eV": 2.17, "interface_energy_J_per_m2": 1.31, "rough_electron_barrier_at_the_opposite_face_eV": 1.14, "k_mesh": [6, 6, 1], "largest_force_eV_per_angstrom": 0.052, "relaxation_settled": true, "thickest_mixed_layer_angstrom": 0.5, "contact_atoms": 27, "contact_atoms_over_3.6_angstrom_from_the_semiconductors": 16, "structure_from_the_learned_potential": {"lattice_angstrom": [[4.614, 2.664, 0.0], [-4.614, 2.664, 0.0], [-0.429, 2.004, 38.872]], "species": ["Mo", "Mo", "Ir", "Ir", "Ir", "Ir", "Si", "Mo", "Si", "Si", "Si", "C", "C", "C", "Si", "Si", "Si", "C", "C", "C", "Si", "Si", "Si", "C", "C", "C", "Si", "Si", "Si", "C", "C", "C", "Si", "Si", "Si", "C", "C", "C", "Si", "Si", "Si", "C", "C", "C", "Si", "Si", "Si", "C", "C", "C", "Si", "Si", "Si", "C", "C", "C", "Si", "Si", "Si", "Ir", "Ir", "Mo", "Mo", "Mo", "Mo", "Ir", "Ir", "Ir", "Ir", "Mo", "Mo", "Mo", "Mo", "Ir", "Ir", "Ir", "Ir", "Mo", "Mo"], "cartesian_positions_angstrom": [[-0.341, 2.863, -15.38], [1.966, 1.533, -15.38], [1.989, 4.18, -14.674], [4.254, 2.868, -14.622], [0.853, 2.278, -12.954], [-1.538, 3.455, -12.949], [-3.775, 2.261, -12.665], [3.145, 3.504, -12.196], [-1.529, 2.759, -10.454], [1.464, 2.616, -10.451], [-4.566, 2.639, -10.307], [3.064, 3.564, -9.833], [0.005, 3.545, -9.721], [-3.064, 3.556, -9.72], [3.069, 3.558, -7.918], [0.001, 3.547, -7.853], [-3.07, 3.556, -7.853], [-1.536, 4.454, -7.256], [-3.069, 1.774, -7.254], [-0.01, 1.769, -7.256], [-0.005, 1.773, -5.355], [1.543, 4.438, -5.354], [-1.537, 4.448, -5.354], [1.538, 0.889, -4.727], [-1.538, 0.89, -4.717], [-0.0, 3.552, -4.727], [1.538, 0.888, -2.832], [-1.538, 0.888, -2.832], [0.0, 3.552, -2.832], [-1.538, 2.664, -2.209], [0.0, 0.0, -2.209], [1.538, 2.664, -2.209], [-1.538, 2.664, -0.315], [0.0, 0.0, -0.315], [1.538, 2.664, -0.315], [1.538, 0.888, 0.315], [-1.538, 0.888, 0.315], [0.0, 3.552, 0.315], [1.538, 0.888, 2.203], [-1.538, 0.888, 2.203], [0.0, 3.552, 2.203], [0.0, 1.776, 2.826], [1.538, 4.44, 2.826], [-1.538, 4.44, 2.826], [0.001, 1.774, 4.72], [1.535, 4.437, 4.715], [-1.539, 4.44, 4.715], [1.547, 0.881, 5.356], [-1.542, 0.892, 5.358], [-0.007, 3.55, 5.358], [-3.061, 3.541, 7.238], [-0.008, 3.553, 7.24], [-1.545, 0.891, 7.24], [0.0, 0.009, 7.834], [1.529, 2.656, 7.834], [-1.527, 2.655, 7.933], [0.037, 0.316, 9.674], [1.284, 2.476, 9.675], [-1.21, 2.479, 9.855], [2.819, 3.045, 11.273], [0.311, 4.029, 11.274], [0.468, 1.504, 12.193], [-1.952, 2.904, 12.205], [3.841, 2.217, 13.785], [1.534, 3.549, 13.786], [-0.773, 2.217, 14.527], [1.528, 0.887, 14.571], [0.381, 4.2, 16.215], [2.697, 2.884, 16.215], [-1.916, 2.875, 16.98], [0.387, 1.546, 16.981], [-0.769, 4.871, 18.641], [1.538, 3.54, 18.641], [-0.771, 2.208, 19.387], [-3.077, 3.539, 19.391], [0.378, 4.204, 21.055], [2.686, 2.875, 21.055], [-1.925, 2.874, 21.814], [0.38, 1.543, 21.802]]}, "structure_relaxed_in_r2scan": {"lattice_angstrom": [[4.614, 2.664, 0.0], [-4.614, 2.664, 0.0], [-0.412, 2.0, 38.767]], "species": ["Mo", "Mo", "Ir", "Ir", "Ir", "Ir", "Si", "Mo", "Si", "Si", "Si", "C", "C", "C", "Si", "Si", "Si", "C", "C", "C", "Si", "Si", "Si", "C", "C", "C", "Si", "Si", "Si", "C", "C", "C", "Si", "Si", "Si", "C", "C", "C", "Si", "Si", "Si", "C", "C", "C", "Si", "Si", "Si", "C", "C", "C", "Si", "Si", "Si", "C", "C", "C", "Si", "Si", "Si", "Ir", "Ir", "Mo", "Mo", "Mo", "Mo", "Ir", "Ir", "Ir", "Ir", "Mo", "Mo", "Mo", "Mo", "Ir", "Ir", "Ir", "Ir", "Mo", "Mo"], "cartesian_positions_angstrom": [[-0.354, 2.881, -15.356], [1.937, 1.524, -15.356], [1.985, 4.188, -14.677], [4.242, 2.868, -14.614], [0.903, 2.336, -12.894], [-1.566, 3.384, -12.88], [-3.795, 2.215, -12.68], [3.189, 3.485, -12.192], [-1.532, 2.793, -10.462], [1.434, 2.6, -10.464], [-4.557, 2.634, -10.308], [3.06, 3.566, -9.867], [0.003, 3.551, -9.703], [-3.072, 3.555, -9.703], [3.071, 3.557, -7.918], [0.004, 3.548, -7.847], [-3.068, 3.554, -7.847], [-1.533, 4.454, -7.249], [-3.064, 1.772, -7.245], [-0.008, 1.768, -7.249], [-0.006, 1.772, -5.354], [1.545, 4.437, -5.352], [-1.537, 4.449, -5.353], [1.538, 0.889, -4.725], [-1.537, 0.889, -4.712], [0.0, 3.552, -4.725], [1.538, 0.888, -2.832], [-1.538, 0.888, -2.832], [0.0, 3.552, -2.832], [-1.538, 2.664, -2.209], [0.0, 0.0, -2.209], [1.538, 2.664, -2.209], [-1.538, 2.664, -0.315], [0.0, 0.0, -0.315], [1.538, 2.664, -0.315], [1.538, 0.888, 0.315], [-1.538, 0.888, 0.315], [0.0, 3.552, 0.315], [1.538, 0.888, 2.203], [-1.538, 0.888, 2.203], [0.0, 3.552, 2.203], [0.0, 1.776, 2.826], [1.538, 4.44, 2.826], [-1.538, 4.44, 2.826], [-0.005, 1.778, 4.726], [1.531, 4.44, 4.719], [-1.543, 4.444, 4.719], [1.542, 0.884, 5.35], [-1.549, 0.896, 5.357], [-0.014, 3.556, 5.357], [-3.073, 3.548, 7.238], [-0.021, 3.557, 7.25], [-1.555, 0.9, 7.25], [-0.01, 0.018, 7.825], [1.515, 2.661, 7.825], [-1.542, 2.664, 7.946], [0.044, 0.296, 9.674], [1.299, 2.472, 9.674], [-1.231, 2.486, 9.879], [2.834, 3.053, 11.247], [0.311, 4.006, 11.254], [0.519, 1.473, 12.162], [-1.889, 2.857, 12.256], [3.879, 2.23, 13.764], [1.547, 3.52, 13.767], [-0.735, 2.198, 14.504], [1.568, 0.868, 14.546], [0.401, 4.192, 16.191], [2.717, 2.874, 16.194], [-1.891, 2.864, 16.945], [0.411, 1.536, 16.94], [-0.756, 4.867, 18.589], [1.549, 3.535, 18.584], [-0.752, 2.207, 19.336], [-3.06, 3.533, 19.331], [0.387, 4.198, 21.014], [2.703, 2.886, 21.009], [-1.898, 2.873, 21.738], [0.402, 1.542, 21.742]]}}, {"contact_face": "(100)", "contact_strains_percent": [-3.5, -4.2], "area_angstrom2": 24.6, "formula": "C27Ir14Mo12Si32", "electron_barrier_eV": 1.34, "hole_barrier_eV": 1.79, "interface_energy_J_per_m2": 0.54, "rough_electron_barrier_at_the_opposite_face_eV": 1.13, "k_mesh": [6, 6, 1], "largest_force_eV_per_angstrom": 0.068, "relaxation_settled": true, "thickest_mixed_layer_angstrom": 1.2, "contact_atoms": 26, "contact_atoms_over_3.6_angstrom_from_the_semiconductors": 12, "structure_from_the_learned_potential": {"lattice_angstrom": [[4.614, 2.664, 0.0], [-4.614, 2.664, 0.0], [0.539, 0.867, 40.806]], "species": ["Mo", "Ir", "Mo", "Ir", "Si", "Ir", "Ir", "Mo", "Si", "Si", "Si", "C", "C", "C", "Si", "Si", "Si", "C", "C", "C", "Si", "Si", "Si", "C", "C", "C", "Si", "Si", "Si", "C", "C", "C", "Si", "Si", "Si", "C", "C", "C", "Si", "Si", "Si", "C", "C", "C", "Si", "Si", "Si", "C", "C", "C", "Si", "Si", "Si", "C", "C", "C", "Si", "Si", "Si", "C", "C", "C", "Si", "Si", "Si", "Ir", "Ir", "Mo", "Si", "Mo", "Mo", "Ir", "Ir", "Mo", "Mo", "Ir", "Ir", "Mo", "Mo", "Ir", "Ir", "Mo", "Mo", "Ir", "Ir"], "cartesian_positions_angstrom": [[3.358, 3.206, -15.1], [0.998, 4.421, -14.857], [0.964, 1.822, -15.1], [-1.334, 3.212, -14.841], [-2.294, 2.214, -12.838], [2.23, 2.436, -12.846], [0.158, 0.696, -12.788], [-0.176, 3.427, -12.264], [-0.012, 0.091, -10.428], [1.605, 2.612, -10.432], [-1.574, 2.64, -10.324], [0.015, 3.563, -9.846], [-3.076, 3.546, -9.714], [-1.549, 0.887, -9.71], [0.005, 3.558, -7.915], [-3.077, 3.554, -7.848], [3.073, 3.551, -7.846], [-0.0, 1.791, -7.256], [-1.527, 4.435, -7.254], [1.529, 4.438, -7.249], [0.001, 1.786, -5.355], [1.534, 4.44, -5.351], [-1.531, 4.439, -5.354], [1.538, 0.891, -4.726], [-1.536, 0.89, -4.726], [0.0, 3.554, -4.716], [1.538, 0.888, -2.832], [-1.538, 0.888, -2.832], [0.0, 3.552, -2.832], [-1.538, 2.664, -2.209], [0.0, 0.0, -2.209], [1.538, 2.664, -2.209], [-1.538, 2.664, -0.315], [0.0, 0.0, -0.315], [1.538, 2.664, -0.315], [1.538, 0.888, 0.315], [-1.538, 0.888, 0.315], [0.0, 3.552, 0.315], [1.538, 0.888, 2.203], [-1.538, 0.888, 2.203], [0.0, 3.552, 2.203], [0.0, 1.776, 2.826], [1.538, 4.44, 2.826], [-1.538, 4.44, 2.826], [-0.001, 1.776, 4.72], [1.539, 4.441, 4.719], [-1.538, 4.44, 4.72], [1.535, 0.889, 5.356], [-1.539, 0.885, 5.356], [0.003, 3.553, 5.353], [0.004, 3.553, 7.236], [-1.539, 0.88, 7.241], [1.532, 0.89, 7.24], [-1.536, 2.663, 7.839], [1.534, 2.663, 7.887], [-0.001, -0.004, 7.886], [-1.534, 2.663, 9.707], [1.538, 2.658, 9.79], [-0.002, -0.002, 9.789], [-3.059, 3.532, 10.38], [-1.543, 0.908, 10.38], [-0.011, 3.542, 10.408], [-2.792, 3.307, 12.24], [-1.603, 1.252, 12.239], [-0.239, 3.412, 12.297], [0.331, 1.519, 13.744], [3.021, 2.186, 13.745], [1.013, 4.132, 14.391], [-1.417, 2.733, 14.893], [1.858, 2.043, 16.208], [-0.376, 0.587, 16.211], [-0.331, 3.36, 16.917], [-2.667, 2.006, 16.915], [-1.515, 2.667, 19.204], [0.793, 4.0, 19.21], [0.771, 1.339, 18.678], [3.074, 2.678, 18.68], [1.584, 2.617, 21.247], [-0.719, 1.287, 21.233], [-3.051, 2.651, 21.338], [-0.751, 3.993, 21.33], [-1.551, 2.72, 23.608], [0.747, 4.04, 23.595], [0.769, 1.367, 23.531], [3.069, 2.716, 23.554]]}, "structure_relaxed_in_r2scan": {"lattice_angstrom": [[4.614, 2.664, 0.0], [-4.614, 2.664, 0.0], [0.784, 0.55, 41.137]], "species": ["Mo", "Ir", "Mo", "Ir", "Si", "Ir", "Ir", "Mo", "Si", "Si", "Si", "C", "C", "C", "Si", "Si", "Si", "C", "C", "C", "Si", "Si", "Si", "C", "C", "C", "Si", "Si", "Si", "C", "C", "C", "Si", "Si", "Si", "C", "C", "C", "Si", "Si", "Si", "C", "C", "C", "Si", "Si", "Si", "C", "C", "C", "Si", "Si", "Si", "C", "C", "C", "Si", "Si", "Si", "C", "C", "C", "Si", "Si", "Si", "Ir", "Ir", "Mo", "Si", "Mo", "Mo", "Ir", "Ir", "Mo", "Mo", "Ir", "Ir", "Mo", "Mo", "Ir", "Ir", "Mo", "Mo", "Ir", "Ir"], "cartesian_positions_angstrom": [[3.411, 2.94, -15.354], [1.081, 4.223, -14.679], [1.113, 1.575, -15.353], [-1.189, 2.925, -14.614], [-2.354, 2.216, -12.681], [2.165, 2.367, -12.89], [0.034, 0.735, -12.865], [-0.13, 3.504, -12.19], [-0.011, 0.15, -10.46], [1.638, 2.616, -10.465], [-1.602, 2.65, -10.306], [0.011, 3.582, -9.869], [-3.084, 3.571, -9.701], [-1.547, 0.904, -9.701], [0.001, 3.568, -7.918], [-3.088, 3.566, -7.846], [3.067, 3.559, -7.846], [-0.009, 1.801, -7.249], [-1.533, 4.442, -7.249], [1.523, 4.447, -7.245], [-0.004, 1.792, -5.353], [1.528, 4.443, -5.351], [-1.535, 4.442, -5.353], [1.534, 0.894, -4.725], [-1.541, 0.893, -4.725], [-0.003, 3.558, -4.713], [1.538, 0.888, -2.832], [-1.538, 0.888, -2.832], [0.0, 3.552, -2.832], [-1.538, 2.664, -2.209], [0.0, 0.0, -2.209], [1.538, 2.664, -2.209], [-1.538, 2.664, -0.315], [0.0, 0.0, -0.315], [1.538, 2.664, -0.315], [1.538, 0.888, 0.315], [-1.538, 0.888, 0.315], [0.0, 3.552, 0.315], [1.538, 0.888, 2.203], [-1.538, 0.888, 2.203], [0.0, 3.552, 2.203], [0.0, 1.776, 2.826], [1.538, 4.44, 2.826], [-1.538, 4.44, 2.826], [-0.01, 1.784, 4.722], [1.53, 4.447, 4.721], [-1.547, 4.446, 4.722], [1.524, 0.897, 5.351], [-1.549, 0.893, 5.352], [-0.008, 3.562, 5.349], [-0.015, 3.572, 7.237], [-1.559, 0.899, 7.242], [1.512, 0.908, 7.241], [-1.557, 2.684, 7.831], [1.513, 2.683, 7.878], [-0.023, 0.017, 7.877], [-1.565, 2.693, 9.701], [1.505, 2.69, 9.788], [-0.032, 0.026, 9.787], [-3.091, 3.566, 10.371], [-1.574, 0.939, 10.372], [-0.044, 3.573, 10.402], [-2.83, 3.359, 12.235], [-1.634, 1.294, 12.23], [-0.301, 3.44, 12.287], [0.289, 1.567, 13.74], [2.978, 2.239, 13.736], [0.933, 4.162, 14.396], [-1.475, 2.786, 14.933], [1.836, 2.164, 16.161], [-0.372, 0.657, 16.158], [-0.366, 3.443, 16.934], [-2.698, 2.1, 16.921], [-1.545, 2.771, 19.317], [0.763, 4.106, 19.322], [0.749, 1.42, 18.568], [3.046, 2.769, 18.564], [1.891, 2.114, 20.966], [-0.41, 0.77, 20.972], [-2.718, 2.11, 21.706], [-0.413, 3.44, 21.708], [-1.554, 2.757, 24.116], [0.739, 4.097, 24.111], [0.744, 1.454, 23.386], [3.058, 2.768, 23.388]]}}, {"contact_face": "(011)", "contact_strains_percent": [4.1, -4.0], "area_angstrom2": 49.2, "formula": "C54Ir24Mo21Si62", "electron_barrier_eV": 0.88, "hole_barrier_eV": 2.26, "interface_energy_J_per_m2": 1.54, "rough_electron_barrier_at_the_opposite_face_eV": 1.6, "k_mesh": [6, 4, 1], "largest_force_eV_per_angstrom": 0.138, "relaxation_settled": true, "thickest_mixed_layer_angstrom": 1.3, "contact_atoms": 45, "contact_atoms_over_3.6_angstrom_from_the_semiconductors": 24, "structure_from_the_learned_potential": {"lattice_angstrom": [[4.614, 2.664, 0.0], [-4.614, 7.991, 0.0], [-0.167, 3.397, 38.844]], "species": ["Mo", "Mo", "Ir", "Ir", "Mo", "Ir", "Ir", "Mo", "Mo", "Mo", "Ir", "Ir", "Si", "Ir", "Mo", "Ir", "Si", "Si", "Si", "Si", "Si", "Si", "C", "C", "C", "C", "C", "C", "Si", "Si", "Si", "Si", "Si", "Si", "C", "C", "C", "C", "C", "C", "Si", "Si", "Si", "Si", "Si", "Si", "C", "C", "C", "C", "C", "C", "Si", "Si", "Si", "Si", "Si", "Si", "C", "C", "C", "C", "C", "C", "Si", "Si", "Si", "Si", "Si", "Si", "C", "C", "C", "C", "C", "C", "Si", "Si", "Si", "Si", "Si", "Si", "C", "C", "C", "C", "C", "C", "Si", "Si", "Si", "Si", "Si", "Si", "C", "C", "C", "C", "C", "C", "Si", "Si", "Si", "Si", "Si", "Si", "C", "C", "C", "C", "C", "C", "Si", "Si", "Si", "Si", "Si", "Si", "C", "C", "C", "C", "C", "C", "Si", "Si", "Si", "Si", "Si", "Si", "Ir", "Ir", "Ir", "Ir", "Mo", "Mo", "Si", "Mo", "Mo", "Ir", "Ir", "Mo", "Ir", "Mo", "Ir", "Mo", "Mo", "Ir", "Ir", "Mo", "Mo", "Ir", "Ir", "Mo", "Mo", "Ir", "Ir", "Mo", "Mo", "Ir", "Ir"], "cartesian_positions_angstrom": [[1.064, 1.497, -15.525], [-1.239, 5.489, -15.529], [1.092, 6.825, -15.501], [3.391, 2.849, -15.498], [-3.642, 6.767, -14.825], [1.007, 4.12, -14.758], [-1.276, 8.134, -14.755], [-1.265, 2.826, -14.692], [2.128, 2.265, -13.158], [-0.032, 6.026, -13.155], [-2.509, 5.026, -12.931], [0.032, 0.628, -12.928], [-2.471, 7.442, -12.758], [2.288, 4.854, -12.504], [-0.053, 3.523, -12.23], [-0.48, 8.592, -12.199], [-2.989, 5.282, -10.525], [0.004, 0.099, -10.525], [0.024, 5.39, -10.418], [1.601, 2.657, -10.418], [3.017, 5.296, -10.293], [-1.557, 7.983, -10.26], [0.063, 8.918, -9.861], [0.006, 3.559, -9.818], [-1.532, 6.208, -9.736], [1.533, 0.901, -9.736], [1.529, 6.246, -9.701], [3.097, 3.532, -9.702], [0.011, 8.888, -7.919], [0.003, 3.557, -7.898], [-1.54, 6.21, -7.861], [1.53, 0.894, -7.862], [1.53, 6.232, -7.845], [3.084, 3.541, -7.846], [-3.082, 7.103, -7.259], [-0.008, 7.123, -7.255], [1.534, 4.44, -7.255], [-1.526, 9.755, -7.255], [-1.529, 4.438, -7.247], [0.001, 1.789, -7.248], [-1.532, 9.763, -5.355], [0.002, 1.783, -5.351], [-0.002, 7.113, -5.356], [-3.08, 7.103, -5.356], [1.535, 4.439, -5.355], [-1.533, 4.439, -5.351], [0.002, 8.882, -4.717], [1.539, 0.888, -4.726], [1.536, 6.217, -4.727], [-1.538, 6.218, -4.726], [3.077, 3.552, -4.726], [0.001, 3.554, -4.716], [0.0, 8.879, -2.832], [1.538, 0.888, -2.832], [1.538, 6.215, -2.832], [-1.538, 6.215, -2.832], [3.076, 3.552, -2.832], [0.0, 3.552, -2.832], [-3.076, 5.327, -2.209], [-1.538, 7.991, -2.209], [-1.538, 2.664, -2.209], [0.0, 5.327, -2.209], [0.0, 0.0, -2.209], [1.538, 2.664, -2.209], [-3.076, 5.327, -0.315], [-1.538, 7.991, -0.315], [-1.538, 2.664, -0.315], [0.0, 5.327, -0.315], [0.0, 0.0, -0.315], [1.538, 2.664, -0.315], [0.0, 8.879, 0.315], [1.538, 0.888, 0.315], [1.538, 6.215, 0.315], [-1.538, 6.215, 0.315], [3.076, 3.552, 0.315], [0.0, 3.552, 0.315], [0.0, 8.879, 2.203], [1.538, 0.888, 2.203], [1.538, 6.215, 2.203], [-1.538, 6.215, 2.203], [3.076, 3.552, 2.203], [0.0, 3.552, 2.203], [-1.538, 9.767, 2.826], [0.0, 1.776, 2.826], [0.0, 7.103, 2.826], [-3.076, 7.103, 2.826], [1.538, 4.44, 2.826], [-1.538, 4.44, 2.826], [-1.536, 9.765, 4.718], [0.001, 1.775, 4.716], [-0.0, 7.103, 4.721], [-3.077, 7.101, 4.72], [1.538, 4.441, 4.717], [-1.539, 4.44, 4.719], [-0.001, 8.876, 5.364], [1.539, 0.886, 5.355], [1.537, 6.216, 5.36], [-1.54, 6.215, 5.357], [3.077, 3.551, 5.346], [0.0, 3.551, 5.351], [3.08, 3.549, 7.219], [0.0, 3.55, 7.229], [-3.072, 8.874, 7.235], [-1.543, 6.212, 7.238], [1.535, 6.216, 7.242], [-0.0, 8.873, 7.25], [1.548, 2.664, 7.853], [3.076, 5.319, 7.858], [-0.01, 5.326, 7.868], [-0.002, 0.0, 7.868], [-1.541, 7.98, 7.888], [-3.072, 5.328, 7.896], [1.558, 2.668, 9.729], [3.078, 5.314, 9.735], [-0.003, 0.004, 9.748], [-0.018, 5.325, 9.751], [-1.546, 7.972, 9.78], [-3.066, 5.329, 9.793], [0.006, 3.535, 10.334], [1.529, 6.197, 10.354], [1.53, 0.901, 10.372], [-0.016, 8.879, 10.383], [3.091, 3.554, 10.416], [-1.525, 6.21, 10.481], [0.127, 3.43, 12.177], [1.49, 6.049, 12.195], [-0.072, 8.928, 12.23], [1.412, 1.051, 12.223], [3.136, 3.623, 12.324], [-1.466, 6.191, 12.429], [-1.487, 4.091, 13.674], [-3.231, 7.267, 13.685], [0.311, 7.269, 13.809], [2.989, 1.796, 13.804], [1.449, 4.358, 13.966], [0.066, 1.821, 14.267], [-1.451, 6.141, 14.933], [2.174, 5.616, 16.082], [-0.118, 9.602, 16.102], [-2.507, 8.313, 16.082], [-0.184, 4.225, 16.108], [2.097, 2.929, 16.727], [-0.234, 1.558, 16.919], [-0.144, 6.964, 16.972], [-2.514, 5.607, 16.978], [-1.348, 3.574, 18.497], [-3.675, 7.61, 18.459], [0.97, 4.93, 18.46], [-1.332, 8.93, 18.46], [0.918, 7.57, 19.347], [3.207, 3.565, 19.286], [-1.38, 6.24, 19.312], [0.932, 2.249, 19.269], [-0.218, 4.241, 20.866], [-2.528, 8.25, 20.87], [2.083, 5.578, 20.906], [-0.218, 9.573, 20.902], [-2.557, 5.564, 21.738], [-0.273, 1.556, 21.696], [-0.265, 6.884, 21.709], [2.028, 2.878, 21.723]]}, "structure_relaxed_in_r2scan": {"lattice_angstrom": [[4.614, 2.664, 0.0], [-4.614, 7.991, 0.0], [-0.242, 3.397, 38.801]], "species": ["Mo", "Mo", "Ir", "Ir", "Mo", "Ir", "Ir", "Mo", "Mo", "Mo", "Ir", "Ir", "Si", "Ir", "Mo", "Ir", "Si", "Si", "Si", "Si", "Si", "Si", "C", "C", "C", "C", "C", "C", "Si", "Si", "Si", "Si", "Si", "Si", "C", "C", "C", "C", "C", "C", "Si", "Si", "Si", "Si", "Si", "Si", "C", "C", "C", "C", "C", "C", "Si", "Si", "Si", "Si", "Si", "Si", "C", "C", "C", "C", "C", "C", "Si", "Si", "Si", "Si", "Si", "Si", "C", "C", "C", "C", "C", "C", "Si", "Si", "Si", "Si", "Si", "Si", "C", "C", "C", "C", "C", "C", "Si", "Si", "Si", "Si", "Si", "Si", "C", "C", "C", "C", "C", "C", "Si", "Si", "Si", "Si", "Si", "Si", "C", "C", "C", "C", "C", "C", "Si", "Si", "Si", "Si", "Si", "Si", "C", "C", "C", "C", "C", "C", "Si", "Si", "Si", "Si", "Si", "Si", "Ir", "Ir", "Ir", "Ir", "Mo", "Mo", "Si", "Mo", "Mo", "Ir", "Ir", "Mo", "Ir", "Mo", "Ir", "Mo", "Mo", "Ir", "Ir", "Mo", "Mo", "Ir", "Ir", "Mo", "Mo", "Ir", "Ir", "Mo", "Mo", "Ir", "Ir"], "cartesian_positions_angstrom": [[1.087, 1.49, -15.562], [-1.23, 5.501, -15.568], [1.125, 6.841, -15.529], [3.422, 2.873, -15.528], [-3.61, 6.787, -14.805], [1.04, 4.137, -14.766], [-1.257, 8.145, -14.776], [-1.244, 2.851, -14.706], [2.163, 2.261, -13.192], [-0.002, 6.028, -13.185], [-2.49, 5.022, -12.928], [0.054, 0.631, -12.918], [-2.433, 7.445, -12.758], [2.32, 4.838, -12.538], [-0.051, 3.526, -12.249], [-0.459, 8.592, -12.217], [-2.99, 5.282, -10.507], [0.006, 0.098, -10.506], [0.019, 5.401, -10.439], [1.61, 2.648, -10.437], [2.988, 5.28, -10.328], [-1.537, 7.993, -10.257], [0.07, 8.921, -9.84], [-0.009, 3.548, -9.85], [-1.529, 6.213, -9.73], [1.542, 0.901, -9.73], [1.523, 6.243, -9.698], [3.092, 3.527, -9.698], [0.016, 8.888, -7.904], [-0.003, 3.551, -7.914], [-1.539, 6.207, -7.86], [1.53, 0.893, -7.86], [1.526, 6.227, -7.85], [3.079, 3.537, -7.849], [-3.077, 7.104, -7.242], [-0.008, 7.118, -7.24], [1.526, 4.434, -7.255], [-1.529, 9.754, -7.24], [-1.53, 4.432, -7.244], [-0.003, 1.787, -7.244], [-1.533, 9.761, -5.351], [-0.001, 1.78, -5.353], [-0.004, 7.109, -5.351], [-3.08, 7.101, -5.35], [1.531, 4.436, -5.36], [-1.534, 4.436, -5.353], [0.0, 8.878, -4.71], [1.536, 0.888, -4.718], [1.537, 6.214, -4.721], [-1.54, 6.214, -4.718], [3.072, 3.552, -4.722], [-0.0, 3.55, -4.714], [0.0, 8.879, -2.832], [1.538, 0.888, -2.832], [1.538, 6.215, -2.832], [-1.538, 6.215, -2.832], [3.076, 3.552, -2.832], [0.0, 3.552, -2.832], [-3.076, 5.327, -2.209], [-1.538, 7.991, -2.209], [-1.538, 2.664, -2.209], [0.0, 5.327, -2.209], [0.0, 0.0, -2.209], [1.538, 2.664, -2.209], [-3.076, 5.327, -0.315], [-1.538, 7.991, -0.315], [-1.538, 2.664, -0.315], [0.0, 5.327, -0.315], [0.0, 0.0, -0.315], [1.538, 2.664, -0.315], [0.0, 8.879, 0.315], [1.538, 0.888, 0.315], [1.538, 6.215, 0.315], [-1.538, 6.215, 0.315], [3.076, 3.552, 0.315], [0.0, 3.552, 0.315], [0.0, 8.879, 2.203], [1.538, 0.888, 2.203], [1.538, 6.215, 2.203], [-1.538, 6.215, 2.203], [3.076, 3.552, 2.203], [0.0, 3.552, 2.203], [-1.538, 9.767, 2.826], [0.0, 1.776, 2.826], [0.0, 7.103, 2.826], [-3.076, 7.103, 2.826], [1.538, 4.44, 2.826], [-1.538, 4.44, 2.826], [-1.539, 9.766, 4.718], [0.002, 1.777, 4.715], [-0.004, 7.103, 4.721], [-3.08, 7.1, 4.72], [1.537, 4.441, 4.717], [-1.543, 4.443, 4.719], [-0.005, 8.876, 5.362], [1.538, 0.884, 5.352], [1.535, 6.218, 5.356], [-1.544, 6.217, 5.359], [3.078, 3.553, 5.341], [-0.003, 3.554, 5.345], [3.077, 3.552, 7.218], [-0.004, 3.554, 7.228], [-3.074, 8.875, 7.238], [-1.547, 6.218, 7.248], [1.53, 6.22, 7.245], [-0.003, 8.875, 7.254], [1.545, 2.669, 7.839], [3.071, 5.322, 7.846], [-0.012, 5.328, 7.86], [-0.005, 0.002, 7.858], [-1.543, 7.988, 7.892], [-3.076, 5.331, 7.898], [1.557, 2.675, 9.717], [3.071, 5.317, 9.731], [-0.008, 0.009, 9.743], [-0.018, 5.33, 9.748], [-1.545, 7.982, 9.8], [-3.07, 5.332, 9.813], [0.004, 3.533, 10.314], [1.529, 6.194, 10.362], [1.519, 0.918, 10.361], [-0.016, 8.895, 10.402], [3.088, 3.56, 10.405], [-1.522, 6.211, 10.475], [0.104, 3.468, 12.155], [1.489, 6.025, 12.215], [-0.069, 8.976, 12.27], [1.341, 1.04, 12.212], [3.163, 3.597, 12.328], [-1.448, 6.182, 12.427], [-1.489, 4.083, 13.656], [-3.159, 7.281, 13.685], [0.314, 7.275, 13.805], [2.906, 1.771, 13.788], [1.452, 4.257, 13.932], [0.116, 1.862, 14.34], [-1.434, 6.12, 14.924], [2.078, 5.707, 16.066], [-0.101, 9.505, 16.065], [-2.608, 8.403, 16.062], [-0.219, 4.204, 16.104], [2.024, 2.942, 16.799], [-0.336, 1.554, 16.893], [-0.231, 6.978, 16.944], [-2.566, 5.616, 16.968], [-1.395, 3.544, 18.462], [-3.764, 7.625, 18.416], [0.907, 4.93, 18.439], [-1.404, 8.935, 18.437], [0.861, 7.591, 19.329], [3.138, 3.588, 19.278], [-1.44, 6.243, 19.283], [0.863, 2.24, 19.249], [-0.271, 4.257, 20.828], [-2.573, 8.254, 20.827], [2.03, 5.604, 20.858], [-0.265, 9.586, 20.847], [-2.618, 5.58, 21.692], [-0.324, 1.58, 21.682], [-0.332, 6.893, 21.69], [1.977, 2.894, 21.671]]}}], "notes_on_the_results": {"notes": ["the search could add or remove atoms at the chemical potentials given, as if from a reservoir, and the interface energy includes what that gained; had the two crystals been their only source, with pure elements left over, the same cells would give 1.80 J/m², or less if those elements reacted in turn", "in cell 2 the thin contact has sheared, changed its structure or lost its order, as most atoms in its middle have left its crystal's sites, and the interface energy includes what that gained"]}, "run_times": ["structure search with the learned potential PET-MAD, 5 runs (79 to 161 atoms): 566 to 942 s each on 16 vCPUs (AMD EPYC).", "r²SCAN relaxation in our DFT code, 3 runs (79 to 161 atoms): 137 to 490 s each on 16 vCPUs (AMD EPYC).", "r²SCAN single point in our DFT code (79 atoms): 360 s on 16 vCPUs (Intel Xeon).", "r²SCAN single point in our DFT code, 2 runs (85 to 161 atoms): 222 to 227 s each on 16 vCPUs (AMD EPYC, Intel Xeon)."]}